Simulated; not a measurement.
{"formula": "Sc2Pd3Si", "space_group": "P6_3/mmc", "property": "Bader charges", "method": {"name": "r²SCAN, with Bader's analysis of the density", "program": "our DFT code", "known_error": "In our tests on over 100 crystals, our DFT code's and VASP's mean charges of an element differed by 0.01 e in the median, and by about 0.3 e at most, in perchlorates, where our DFT code's match a calculation with all the electrons."}, "notes": ["A Bader charge is not an oxidation state: in a salt it's usually smaller, and in an alloy it also counts how the atoms share the space.", "Our own script averages the atoms' charges, and gives any maximum of the density on a bond between two like atoms of a non-metal or metalloid to those atoms.", "Electrons between the atoms, as in an electride, count as an atom's unless the density has a maximum there."], "values": {"mean_charges_e": {"Sc": 1.6, "Pd": -1.04, "Si": -0.06}, "mean_basin_volumes_Å3": {"Sc": 11.4, "Pd": 20.0, "Si": 15.7}}, "structure": {"cell": {"a": 5.348, "c": 7.96}, "sites": [["Sc", "4f", "1/3", "2/3", 0.0552], ["Pd", "6h", 0.8324, 0.6648, 0.25], ["Si", "2a", 0, 0, 0]], "relaxed_in": "r²SCAN", "starting_structure": "a calculated one from the Alexandria database"}, "ground_state": {"method": "r²SCAN", "program": "our DFT code", "energy_above_hull_meV_per_atom": 80, "magnetic_order": "none"}, "run_times": {"this_property": ["Our DFT code, r²SCAN single point with Bader charges (12 atoms, 567 k-points): 31 s on 4 vCPUs (Intel Xeon)."]}}